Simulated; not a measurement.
{"formula": "MnCo", "space_group": "Cm", "property": "electric field gradients and quadrupole couplings", "method": {"name": "r²SCAN", "program": "dft", "known_error": "In our tests on 74 crystals, none a known magnet or with a U, 83 quadrupole couplings lay typically 10% from the measured ones, but small ones can be far off, and in four salts with nearly degenerate d orbitals Fe's Mössbauer splittings were mostly 1.6 to 3 times too large."}, "notes": ["The gradients are for atoms at rest. Vzz is the tensor's principal value of largest size. A coupling is the size of eQVzz/h, for the isotope's tabulated quadrupole moment Q (Stone, IAEA, INDC(NDS)-0833, 2021). A site's number counts its element's sites in the structure's order.", "The gradients are those of the magnetic state, whose order, uneven filling of the orbitals or slight distortion can give a site a gradient or an asymmetry that the structure's symmetry forbids. Where it makes a site's atoms differ, the largest is given. An NQR line leaves out the hyperfine field of that order, which would split it.", "The remaining notes are on the crystal's structure and ground state.", "r²SCAN puts the magnetic metals Cr, Fe and Co too low in energy beside many of their compounds, so one that has been made can seem unstable, most of all where that element is among its competing phases.", "r²SCAN can give a metal moments that are too large, or that the real one lacks, and can choose the wrong order.", "r²SCAN's large moments on Mn made several metals' volumes over 5% too large in our tests."], "caution": "Some of these results are doubtful; see the notes after them.", "structure": {"cell": {"a": 8.949, "b": 2.936, "c": 5.917, "beta": 109.33}, "sites": [["Mn", "2a", 0, 0, 0], ["Mn", "2a", 0.0034, 0, 0.5116], ["Mn", "2a", 0.3275, 0, 0.1711], ["Co", "2a", 0.3169, 0, 0.6616], ["Co", "2a", 0.6653, 0, 0.3408], ["Co", "2a", 0.6674, 0, 0.8364]], "relaxed_in": "r²SCAN", "starting_structure": "a calculated one from the Alexandria database"}, "values": {"sites": {"Mn1": {"Vzz_1e21_V_per_m2": -0.14, "asymmetry": 0.57, "isotope": "55Mn", "quadrupole_coupling_size_MHz": 1.15, "highest_NQR_line_MHz": 0.328}, "Mn2": {"Vzz_1e21_V_per_m2": 0.46, "asymmetry": 0.56, "isotope": "55Mn", "quadrupole_coupling_size_MHz": 3.64, "highest_NQR_line_MHz": 1.04}, "Mn3": {"Vzz_1e21_V_per_m2": -1.53, "asymmetry": 0.55, "isotope": "55Mn", "quadrupole_coupling_size_MHz": 12.2, "highest_NQR_line_MHz": 3.49}, "Co1": {"Vzz_1e21_V_per_m2": -3.63, "asymmetry": 0.89, "Vzz_axis": "towards a neighbouring Mn", "isotope": "59Co", "quadrupole_coupling_size_MHz": 36.9, "highest_NQR_line_MHz": 7.23}, "Co2": {"Vzz_1e21_V_per_m2": 2.09, "asymmetry": 0.19, "Vzz_axis": "at 45° to its shortest bond (to Co)", "isotope": "59Co", "quadrupole_coupling_size_MHz": 21.2, "highest_NQR_line_MHz": 4.53}, "Co3": {"Vzz_1e21_V_per_m2": 1.84, "asymmetry": 0.03, "Vzz_axis": "at 44° to its shortest bond (to Co)", "isotope": "59Co", "quadrupole_coupling_size_MHz": 18.7, "highest_NQR_line_MHz": 4.0}}}, "ground_state": {"method": "r²SCAN", "program": "dft", "energy_above_hull_meV_per_atom": 100, "magnetic_order": "antiferromagnetic"}, "notes_on_the_results": {"notes": ["By Löwdin's projections, Co1's d orbitals hold 7.76 electrons, and dxy + dx²−y² − (dxz + dyz)/2 − dz² is −0.06, with z along the axis of Vzz; Co2's d orbitals hold 7.82 electrons, and dxy + dx²−y² − (dxz + dyz)/2 − dz² is +0.04, with z along the axis of Vzz; Co3's d orbitals hold 7.81 electrons, and dxy + dx²−y² − (dxz + dyz)/2 − dz² is +0.04, with z along the axis of Vzz. These counts move charge from anions to cations, so they compare only between sites with like neighbours, and to about 0.03 electron. A positive imbalance makes Vzz more positive, but uneven p orbitals, which aren't counted, often outweigh it.", "At Mn1, Mn2 and Mn3, a coarser mesh of k-points may change the gradient by up to a quarter, or by 0.04 × 10²¹ V/m² where it is small.", "Where the asymmetry is near 1, Vzz's sign and axis say little.", "The remaining notes are on the crystal's structure and ground state.", "The crystal's relaxation moved far from the starting structure.", "Another structure of this formula, one from the Materials Project in space group Pm-3m, lies 30 meV per atom below the crystal."]}, "run_times": {"this_property": ["r²SCAN single point with electric field gradients, 2 runs (12 atoms, spin-polarised): 4.3 min (594 k-points) and 8.7 min (1,248 k-points) on 16 vCPUs (Intel Xeon).", "r²SCAN single point (12 atoms, 594 k-points, spin-polarised): 3.7 min on 16 vCPUs (Intel Xeon).", "Together these used 4.5 vCPU-hours."]}}